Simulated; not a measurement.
{"formula": "BaIrF6", "space_group": "R-3m", "property": "effective masses", "method": {"name": "r²SCAN without spin–orbit coupling or phonons, as the bare bands' conductivity masses, averaged over each edge's carriers at 300 K", "program": "The DFT code and BoltzTraP2 26.3.1", "known_error": "We have no test on magnets or on bands as narrow as its electrons' and holes', whose masses depend strongly on the functional, and whose real carriers often hop as small polarons."}, "notes": ["A carrier's mass is the harmonic mean over directions.", "The distance to the next band is the least at one k-point, among the states within 0.1 eV of the edge.", "The masses are averaged over magnetic domains.", "A density-of-states mass is that of one band with both spins which would hold as many carriers.", "Spin–orbit coupling on its heavy atoms can change the masses markedly.", "The moments are held in their order, which a real crystal may have lost at 300 K. Another order, even of nearly the same energy, can halve or double a heavy mass.", "Values are capped at 50 mₑ. A heavier mass is only rough, and the interpolation's noise can make it far too light.", "Coordinates of k are in the reciprocal axes of the conventional cell.", "The remaining notes are on the crystal's structure and ground state.", "The magnetic orders were compared without spin–orbit coupling, which is strong on Ir, and can change which is lowest.", "r²SCAN can choose the wrong magnetic order, or give one to a crystal that really has none."], "caution": "Some of these results are doubtful; see the notes after them.", "structure": {"cell": {"a": 7.487, "c": 7.287}, "sites": [["Ba", "3a", 0, 0, 0], ["Ir", "3b", 0, 0, 0.5], ["F", "18h", 0.1174, 0.8826, 0.666]], "relaxed_in": "r²SCAN", "starting_structure": "a calculated one from the Alexandria database"}, "values": {"electron_mass_mₑ": 39, "electron_masses_by_direction_mₑ": {"in the ab plane": "over 50", "along c": 26}, "electron_density_of_states_mass_mₑ": 10, "effective_density_of_conduction_states_at_300_K_per_cm3": 8.1e+20, "conduction_bottom_at": "zone-boundary point k = (0.5, 0.5, 0)", "distance_to_the_next_conduction_band_of_its_spin_eV": 2.76, "distance_to_the_conduction_bottom_of_the_other_spin_eV": 2.48, "hole_mass_mₑ": 14, "hole_masses_by_direction_mₑ": {"in the ab plane": 13, "along c": 17}, "hole_density_of_states_mass_mₑ": 8.5, "effective_density_of_valence_states_at_300_K_per_cm3": 6.2e+20, "valence_top_at": "zone-boundary point k = (0.5, 0.5, 0)", "distance_to_the_next_valence_band_of_its_spin_eV": 0.01, "distance_to_the_valence_top_of_the_other_spin_eV": 0.26}, "ground_state": {"method": "r²SCAN", "program": "dft", "energy_above_hull_meV_per_atom": 0, "magnetic_order": "ferromagnetic", "kind_of_order_is_decided_in_this_method": false}, "notes_on_the_results": {"notes": ["Electrons, whose edge lies at the zone-boundary point k = (0.5, 0.5, 0): 51 mₑ in the ab plane and 26.3 along c, with a harmonic mean of 38.8. Their density-of-states mass, that of one band with both spins which would hold as many carriers as all their valleys do, is 10.2 mₑ. At the edge's own wavevector, the next band of its spin lies 2.94 eV higher. Among the states within 0.1 eV of the edge, that vertical distance falls to about 2.76 eV. The other spin's edge lies about 2.48 eV higher.", "The gap of these bands, 0.54 eV, is well under HSE06's, 2.15, so their edges may be other states than the real ones, or have other shapes.", "The remaining notes are on the crystal's structure and ground state.", "The magnetic order is undecided, since the lowest states are too close to rank with confidence.", "A distortion to a lower symmetry strains the crystal by up to 2.7% and shifts atoms by up to 0.01 Å, which is averaged out in the structure that is given.", "Without a U, the gap in r²SCAN of a compound with moments on an open d shell can be several times too narrow."]}, "run_times": {"this_property": ["r²SCAN single point with band energies, 4 runs (8 atoms, 360 k-points, spin-polarised): from 15 s (bands at 217 k-points) to 24 s (bands at 320 k-points) on 16 vCPUs (AMD EPYC), summing to 80 s.", "BoltzTraP2, band interpolation and Boltzmann transport (8 atoms, 5 bands, 314 irreducible k-points): 7 s on 4 vCPUs (Intel Xeon).", "Together these used 22 vCPU-minutes."]}}